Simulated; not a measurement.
{"title": "On β-ZrF₄(100), Al(C₂H₅)₃ hands one C₂H₅ to one Zr atom, and leaves with one of the surface's halogen atoms", "sort": "barrier of a ligand exchange", "process": "A model of a step in thermal atomic layer etching. Materials and reagents are varied systematically, so this pair needn't be a known or workable etch.", "equation": "F* + Al(C₂H₅)₃ → C₂H₅* + AlF(C₂H₅)₂", "notation": "A star marks what is bound to the surface. Each gas is the one written molecule, though some would condense or form dimers, as those of Al and Ga do strongly.", "surface": "β-ZrF₄(100). The reacting atom is one of the top Zr atoms, chosen for its low coordination. It starts with 6 F as neighbours, of which 1 F is terminal. Only paths that hand the ligand to that atom were searched.", "series": [{"series": "On fluorides and fluorinated surfaces, Al(C₂H₅)₃ hands one C₂H₅ to a metal atom, and leaves with one of the surface's halogen atoms", "what_changes": "the surface", "here": "β-ZrF₄(100)"}, {"series": "On surfaces of ZrF₄, Al(C₂H₅)₃ hands one C₂H₅ to a metal atom, and leaves with one of the surface's halogen atoms", "what_changes": "the face or the site", "here": "β-ZrF₄(100)"}, {"series": "On β-ZrF₄(100), AlL₃ hands one L to one Zr atom, and leaves with one of the surface's halogen atoms", "what_changes": "the ligand L", "here": "C₂H₅"}], "method": {"slab": "The slab was cut from the crystal, at r²SCAN+rVV10's lattice, as a stoichiometric and nonpolar one whose ending the learned potential PET-MAD chose. Both its sides were relaxed in r²SCAN+rVV10 before its lowest atoms were held. For this record DFT relaxed all but the 54 held atoms of the slab's 160 (Zr₃₂F₁₂₈), in a periodic cell of 12.59 by 12.59 Å at 75° (1.54 nm²) that is 30 Å high.", "dft": "Plane-wave PAW DFT, with a cutoff of 570 eV (around which the plane waves fade out), the Γ point alone, Gaussian smearing of 0.02 eV and a dipole correction. Each gas is one molecule in a box, at the same cutoff. Structures were converged on r²SCAN+rVV10's own forces, to 0.03 eV/Å unless a doubt says otherwise, by our optimiser, in which a learned potential only chooses the next point. Each energy is then a single point with a search for lower electronic states, magnetic ones included. The values in HSE06-D3(BJ), rev-vdW-DF2, RPBE and ωB97M-V are such single points on r²SCAN+rVV10's structures, and not those methods' own minima or saddles. RPBE has no dispersion term, so can put a state that dispersion binds, as it does a large adsorbed molecule, far too high.", "search": "Paths were searched with the potential PET-MAD (PET-MAD-S 1.6, learned from r²SCAN without spin), with D3(BJ) added. From 45 choices of reacting atoms it relaxed 224 poses with the bonds half made, tried to climb from 44 of them to saddles, and drove the bonds from 20 other starts, and found 18 paths, repeats included. The choices were of these sorts: Al goes to a terminal F of the same Zr atom; Al goes to a terminal F that isn't bonded to that Zr atom; Al goes to a bridging F of the same Zr atom; Al goes to a bridging F that isn't bonded to that Zr atom. 2 of the lowest paths were then tried in the DFT run that gave the path that was first chosen. Each saddle has a negative curvature in DFT, and was followed down on both sides. A lower path, or another reaction altogether, may exist. Any barrier between the gas and the path's start wasn't searched for in DFT. Where a path's products lie above its saddle, it was ranked mostly by their energy in the potential. The potential also searched for deeper bound states, from about 30 starts in which the ligand had already passed. In r²SCAN+rVV10, none had a rise to the products over 0.1 eV above the path's largest.", "zero_point_terms": "They are harmonic, from the vibrations of 14 atoms at and around the reacting bonds, with all the others held. None is given for a value whose free molecule isn't wholly among those atoms.", "warnings": "The optimiser's points go through the program's interface for dynamics, which can warn of a trajectory's energy whenever the search jumps to an unrelated structure. A real change of electronic state at a given structure shows against its single point, and is then listed as a doubt."}, "known_errors": ["This sort missed our check against the temperatures at which chlorosilanes begin to exchange Cl for F on fluoride powders, which tests only an order. Over 14 cases, the path's highest point over the free reagent in r²SCAN+rVV10 put 16 of 22 like pairs (73%) in the measured order, where the mark was 75% and chance gives 50%. No other reagent or sort of surface was tested. Si(CH₃)₄, which doesn't react, lay above SiCl₄ on 5 of the 5 fluorides that have both values, where the mark was 5 of 6. No single step's measured barrier was found.", "A search with twice the effort and another seed led DFT to a highest saddle or a product over 0.1 eV lower in 8 of 28 repeated cases (by up to 1.19 eV), and to another sort of outcome in 3. On bare oxides alone, it found a lower one in 4 of 7. A finer k-mesh changed 14 cases' energies by 0.003 eV on average (0.4% of their mean size), and by at most 0.01.", "Molecules and crystals passed our check of the changes between like cases, against measured or tabulated enthalpies, which include the vibrations that these energies lack. r²SCAN+rVV10's mean errors, with their shares of the enthalpies' mean size, were 0.17 eV (5%) for 19 sublimations of halides, 0.10 eV (9%) for 13 gaseous dimers and adducts, 0.31 eV (33%) for 9 gas reactions that each exchange two to four F for Cl (half of it from InF₃ alone) and 0.33 eV (35%) for 4 reactions that form gaseous acetylacetonates. In the first two groups its values mostly lie above the enthalpies. On r²SCAN+rVV10's structures the four shares were 4, 8, 50 and 52% in HSE06-D3(BJ); 11, 10, 39 and 46% in rev-vdW-DF2; 43, 42, 41 and 53% in RPBE; 4, 5, 35 and 24% in ωB97M-V.", "Energies are electronic ones, extrapolated to no smearing, with no zero-point, thermal or entropy terms and no spin–orbit coupling. They hold for this slab and coverage, and the slab's size wasn't varied for this case."], "doubts": ["Some of these results are doubtful; see the notes after them."], "reacting_bonds": {"site_and_mechanism": "Al goes to a terminal F of the same Zr atom", "bonds_to_form": ["C176–Zr25", "Al161–F143"], "bonds_to_break": ["Al161–C176"], "bonds_free_to_break_or_stay": ["F143–Zr25"]}, "outcome": "One saddle was found on the path. The step's largest rise is from the path's end to the products apart. ", "values": [{"quantity": "barrier", "definition": "The energy of the saddle less that of the path's start.", "eV": {"r²SCAN+rVV10": 0.23, "HSE06-D3(BJ)": 0.19, "rev-vdW-DF2": 0.17, "RPBE": 0.08, "ωB97M-V": 0.16}, "agreement": "The slab's 4 methods with dispersion span 0.07 eV, or 30% of r²SCAN+rVV10's value.", "zero_point_term_to_add_eV": {"r²SCAN+rVV10": -0.03}}, {"quantity": "saddle's energy from the gas", "definition": "The energy of the saddle less that of the reactants apart. It's negative where the saddle lies below the gas's level.", "eV": {"r²SCAN+rVV10": -1.48, "HSE06-D3(BJ)": -1.4, "rev-vdW-DF2": -1.12, "RPBE": 0.32, "ωB97M-V": -1.48}, "agreement": "The slab's 4 methods with dispersion agree on the sign, and span 0.36 eV, or 24% of r²SCAN+rVV10's value. RPBE, without dispersion, has the opposite sign to r²SCAN+rVV10."}, {"quantity": "reverse barrier", "definition": "The energy of the saddle less that of the path's end.", "eV": {"r²SCAN+rVV10": 0.57, "HSE06-D3(BJ)": 0.52, "rev-vdW-DF2": 0.48, "RPBE": 0.43, "ωB97M-V": 0.53}, "agreement": "The slab's 4 methods with dispersion span 0.09 eV, or 16% of r²SCAN+rVV10's value.", "zero_point_term_to_add_eV": {"r²SCAN+rVV10": -0.01}}, {"quantity": "largest rise", "definition": "Each method's own largest rise from one state to a later one, between the reactants and the products, among the states that it calculated. In r²SCAN+rVV10 it's from the path's end to the products apart.", "eV": {"r²SCAN+rVV10": 2.08, "HSE06-D3(BJ)": 1.97, "rev-vdW-DF2": 1.75, "RPBE": 0.7, "ωB97M-V": 2.07}, "agreement": "The slab's 4 methods with dispersion span 0.33 eV, or 16% of r²SCAN+rVV10's value."}, {"quantity": "adsorption energy", "definition": "The energy of the path's start less that of the reactants apart. It's negative where the gas binds. That state is a chemically bound adduct, with Al161–F143 formed. Only places near the reacting sites were searched.", "eV": {"r²SCAN+rVV10": -1.71, "HSE06-D3(BJ)": -1.59, "rev-vdW-DF2": -1.29, "RPBE": 0.24, "ωB97M-V": -1.64}, "agreement": "The slab's 4 methods with dispersion agree on the sign, and span 0.42 eV, or 25% of r²SCAN+rVV10's value. RPBE, without dispersion, has the opposite sign to r²SCAN+rVV10."}, {"quantity": "reaction energy", "definition": "The energy of the products apart less that of the reactants apart. It's negative where the step releases energy. The surface after was relaxed from this path's end, and may not be in its lowest form.", "eV": {"r²SCAN+rVV10": 0.03, "HSE06-D3(BJ)": 0.06, "rev-vdW-DF2": 0.16, "RPBE": 0.59, "ωB97M-V": 0.06}, "agreement": "The slab's 4 methods with dispersion agree on the sign, and span 0.13 eV."}, {"quantity": "reaction energy before anything leaves", "definition": "The energy of the path's end less that of the reactants apart.", "eV": {"r²SCAN+rVV10": -2.05, "HSE06-D3(BJ)": -1.92, "rev-vdW-DF2": -1.59, "RPBE": -0.11, "ωB97M-V": -2.01}, "agreement": "The slab's 4 methods with dispersion agree on the sign, and span 0.46 eV, or 22% of r²SCAN+rVV10's value. RPBE, without dispersion, has the same sign as r²SCAN+rVV10."}, {"quantity": "desorption energy of what leaves", "definition": "The energy of the products apart less that of the path's end. It includes the surface's relaxation afterwards, and no barrier to it was searched for.", "eV": {"r²SCAN+rVV10": 2.08, "HSE06-D3(BJ)": 1.97, "rev-vdW-DF2": 1.75, "RPBE": 0.7, "ωB97M-V": 2.07}, "agreement": "The slab's 4 methods with dispersion agree on the sign, and span 0.33 eV, or 16% of r²SCAN+rVV10's value. RPBE, without dispersion, has the same sign as r²SCAN+rVV10."}, {"quantity": "reaction energy once the surface has settled", "definition": "The same equation's energy, with the surface after in the lowest form that a separate search found for the ligand on that atom. It was relaxed by DFT, at a cutoff of 570 eV throughout, and no path to it was calculated. This record's doubts don't cover that form.", "eV": {"r²SCAN+rVV10": -0.14, "rev-vdW-DF2": -0.03, "RPBE": 0.38, "HSE06-D3(BJ)": -0.12, "ωB97M-V": -0.1}, "agreement": "The slab's 4 methods with dispersion agree on the sign, and span 0.11 eV, or 79% of r²SCAN+rVV10's value. RPBE, without dispersion, has the opposite sign to r²SCAN+rVV10."}], "notes": ["The bond Al161–F143 is already made at the path's start, so the reagent is chemically bound there, and any barrier to that bond's forming is unknown.", "No rate is given, since the barrier or the vibrations that were calculated don't support one."], "states": {"about": "All of these are r²SCAN+rVV10's, unless a key names another method. An atom's number is its place in the cell, and a bonded neighbour is any atom within about 1.3 times the sum of the covalent radii, which at a saddle can be a mere contact. Energies count from the surface before the step, with any arriving gas far away. An imaginary wavenumber is from DFT's curvature along a direction that the optimiser's model gave, so its size is a lower limit. Stiff vibrations are the harmonic ones above 1300 cm⁻¹, of the atoms around the reacting bonds alone. A slab's gap and edges are those of the whole thin slab at its k-points, surface states and underside included, so they aren't the material's own. Where a molecule has no bound empty level, its LUMO is a state of its box. The dipole is the whole cell's, and is positive where its positive end is on top.", "in_order": [{"state": "the surface before the step", "is": "a minimum", "lengths_Å": {"F143–Zr25": 1.88}, "bonded_neighbours_Å": {"Zr25": "F143 1.88, F133 2.02, F110 2.03, F119 2.04, F124 2.05, F116 2.12", "F143": "Zr25 1.88"}, "bader_charges_e": {"Zr25": 2.88, "F143": -0.65}, "gap_eV": {"r²SCAN+rVV10": 5.56, "HSE06-D3(BJ)": 7.06}, "band_edges_from_the_vacuum_eV": {"r²SCAN+rVV10": {"highest_filled": -10.82, "lowest_empty": -5.26}, "HSE06-D3(BJ)": {"highest_filled": -11.98, "lowest_empty": -4.92}}, "dipole_e_Å": 0.01}, {"state": "the arriving gas", "is": "a molecule of AlC₆H₁₅", "lengths_Å": {"Al161–C176": 1.96}, "stiff_vibrations_per_cm": [1431, 2979, 3008], "bonded_neighbours_Å": {"Al161": "C176 1.96, C162 1.96, C169 1.96", "C176": "H179 1.10, H178 1.10, C177 1.53, Al161 1.96"}, "bader_charges_e": {"Al161": 2.32, "C176": -0.7}, "homo_lumo_gap_eV": {"r²SCAN+rVV10": 5.06, "HSE06-D3(BJ)": 5.73}}, {"state": "the path's start", "is": "a minimum", "energy_eV": -1.71, "lengths_Å": {"C176–Zr25": 2.37, "Al161–F143": 1.81, "Al161–C176": 2.22, "F143–Zr25": 2.09}, "stiff_vibrations_per_cm": [1434, 2950, 3094], "bonded_neighbours_Å": {"Zr25": "F110 2.06, F133 2.06, F119 2.07, F116 2.09, F143 2.09, F124 2.13, H182 2.29, C176 2.37, C177 2.71", "F143": "Al161 1.81, Zr25 2.09", "Al161": "F143 1.81, C162 1.94, C169 1.95, C176 2.22", "C176": "H179 1.09, H178 1.10, C177 1.54, Al161 2.22, Zr25 2.37"}, "bader_charges_e": {"Zr25": 2.78, "F143": -0.83, "Al161": 2.4, "C176": -0.65, "sum over the atoms from the gas": 0.38}, "gap_eV": {"r²SCAN+rVV10": 1.61, "HSE06-D3(BJ)": 2.59}, "dipole_e_Å": 0.55, "other_bonds_since_the_reactants": "Zr25–C177 and Zr25–H182 formed"}, {"state": "the saddle", "is": "a saddle", "energy_eV": -1.48, "lengths_Å": {"C176–Zr25": 2.24, "Al161–F143": 1.75, "Al161–C176": 2.84, "F143–Zr25": 2.18}, "angles_deg": {"Al161–C176–Zr25": 86, "F143–Zr25–C176": 79, "C176–Al161–F143": 71, "Zr25–F143–Al161": 124}, "imaginary_wavenumber_per_cm": 67, "stiff_vibrations_per_cm": [1432, 2987, 3104], "bonded_neighbours_Å": {"Zr25": "F110 2.07, F119 2.07, F133 2.08, F116 2.12, F124 2.15, F143 2.18, C176 2.24, C177 2.69, H182 2.30", "F143": "Al161 1.75, Zr25 2.18", "Al161": "F143 1.75, C162 1.94, C169 1.94", "C176": "H179 1.09, H178 1.10, C177 1.53, Zr25 2.24"}, "bader_charges_e": {"Zr25": 2.71, "F143": -0.86, "Al161": 2.38, "C176": -0.44}, "gap_eV": {"r²SCAN+rVV10": 2.01, "HSE06-D3(BJ)": 3.0}, "dipole_e_Å": 0.71, "other_bonds_since_the_reactants": "Zr25–C177 and Zr25–H182 formed"}, {"state": "the path's end", "is": "a minimum", "energy_eV": -2.05, "lengths_Å": {"C176–Zr25": 2.19, "Al161–F143": 1.8, "Al161–C176": 3.86, "F143–Zr25": 2.17}, "stiff_vibrations_per_cm": [1429, 3064, 3131], "bonded_neighbours_Å": {"Zr25": "F110 2.08, F133 2.09, F119 2.09, F143 2.17, F116 2.18, F124 2.19, C176 2.19, C177 2.69, H182 2.33", "F143": "Al161 1.80, Zr25 2.17", "Al161": "F143 1.80, F146 1.87, C162 1.94, C169 1.95", "C176": "H178 1.09, H179 1.09, C177 1.52, Zr25 2.19"}, "bader_charges_e": {"Zr25": 2.68, "F143": -0.86, "Al161": 2.45, "C176": -0.38}, "gap_eV": {"r²SCAN+rVV10": 1.23, "HSE06-D3(BJ)": 2.22}, "dipole_e_Å": 0.33, "other_bonds_since_the_reactants": "Zr25–C177, Zr25–H182 and F146–Al161 formed"}, {"state": "the surface after the step", "is": "a minimum", "lengths_Å": {"C176–Zr25": 2.17}, "stiff_vibrations_per_cm": [1423, 3059, 3132], "bonded_neighbours_Å": {"Zr25": "F133 2.04, F119 2.05, F110 2.07, F124 2.08, F116 2.10, C176 2.17, C177 2.64, H182 2.27", "C176": "H178 1.09, H179 1.09, C177 1.52, Zr25 2.17"}, "bader_charges_e": {"Zr25": 2.66, "C176": -0.42}, "gap_eV": {"r²SCAN+rVV10": 2.53, "HSE06-D3(BJ)": 3.53}, "band_edges_from_the_vacuum_eV": {"r²SCAN+rVV10": {"highest_filled": -7.33, "lowest_empty": -4.8}, "HSE06-D3(BJ)": {"highest_filled": -7.98, "lowest_empty": -4.45}}, "dipole_e_Å": 0.39, "other_bonds_since_the_reactants": "Zr25–C177 and Zr25–H182 formed"}, {"state": "the leaving gas", "is": "a molecule of AlC₄H₁₀F", "lengths_Å": {"Al161–F143": 1.66}, "bonded_neighbours_Å": {"F143": "Al161 1.66", "Al161": "F143 1.66, C162 1.95, C169 1.95"}, "bader_charges_e": {"F143": -0.89, "Al161": 2.39}, "homo_lumo_gap_eV": {"r²SCAN+rVV10": 5.49, "HSE06-D3(BJ)": 6.04}}]}, "structures": {"about": "Positions in Å of the reacting groups and the atoms that hold them, with the vacuum along +z. The minima and saddles are r²SCAN+rVV10's. The slab is periodic in its plane, so two bonded atoms may be printed a cell apart.", "the path's start": "Zr25 15.18 11.86 17.95; F110 17.00 10.94 18.21; F116 15.99 12.85 16.30; F119 13.26 11.70 17.20; F124 15.27 10.38 16.43; F133 14.31 13.72 18.16; F143 14.41 10.19 18.95; F146 12.22 7.25 18.92; Al161 14.71 10.54 20.70; C162 16.01 9.25 21.36; C163 15.49 7.81 21.18; H164 16.19 9.44 22.43; H165 16.98 9.36 20.88; H166 15.31 7.59 20.12; H167 14.55 7.65 21.71; H168 16.20 7.07 21.54; C169 13.04 11.02 21.59; C170 12.54 12.47 21.57; H171 13.13 10.69 22.63; H172 12.28 10.37 21.15; H173 12.44 12.86 20.55; H174 13.21 13.14 22.11; H175 11.55 12.57 22.03; C176 15.62 12.51 20.19; C177 16.79 13.30 19.58; H178 16.04 12.11 21.13; H179 14.82 13.19 20.48; H180 17.75 12.83 19.78; H181 16.79 14.33 19.94; H182 16.76 13.43 18.48", "the saddle": "Zr25 15.17 11.83 17.98; F110 17.00 10.89 18.19; F116 16.06 12.91 16.39; F119 13.24 11.73 17.22; F124 15.27 10.40 16.38; F133 14.36 13.73 18.23; F143 14.33 9.98 18.78; F146 12.52 7.45 18.95; Al161 14.19 9.62 20.49; C162 15.49 8.38 21.20; C163 14.84 7.04 21.60; H164 15.94 8.84 22.09; H165 16.31 8.20 20.50; H166 14.44 6.51 20.73; H167 14.01 7.18 22.30; H168 15.56 6.37 22.07; C169 12.60 10.23 21.42; C170 12.39 11.70 21.78; H171 12.59 9.63 22.35; H172 11.74 9.87 20.85; H173 12.36 12.33 20.89; H174 13.18 12.08 22.43; H175 11.44 11.85 22.30; C176 15.51 12.12 20.17; C177 16.62 13.12 19.84; H178 15.92 11.31 20.79; H179 14.68 12.60 20.68; H180 17.60 12.77 20.15; H181 16.42 14.11 20.23; H182 16.76 13.30 18.74", "the path's end": "Zr25 15.16 11.82 18.04; F110 17.05 10.94 18.18; F116 16.01 12.93 16.38; F119 13.24 11.68 17.21; F124 15.30 10.33 16.43; F133 14.32 13.73 18.21; F143 14.31 10.01 18.91; F146 12.90 7.62 18.94; Al161 13.72 8.83 20.13; C162 15.18 7.80 20.90; C163 14.65 6.58 21.67; H164 15.77 8.44 21.57; H165 15.89 7.47 20.13; H166 14.09 5.91 21.02; H167 13.99 6.87 22.49; H168 15.46 5.99 22.11; C169 12.24 9.52 21.19; C170 12.48 10.89 21.85; H171 12.06 8.77 21.97; H172 11.31 9.56 20.61; H173 12.56 11.68 21.10; H174 13.41 10.90 22.43; H175 11.68 11.17 22.53; C176 15.59 12.20 20.15; C177 16.65 13.23 19.79; H178 15.98 11.35 20.70; H179 14.74 12.63 20.68; H180 17.65 12.93 20.10; H181 16.42 14.23 20.15; H182 16.77 13.38 18.68"}, "notes_on_the_results": {"doubts": ["Another proposed path, which might be lower, came to nothing in DFT. The path has a hump, at which no saddle was found.", "The highest saddle lies 1.0 eV above the top of the potential's best path. Either the potential is that far off here, or DFT has lost a lower route."]}, "run_times": ["search for a molecule's low forms with the learned potential OrbMol-v2, 2 runs (16 to 22 atoms): 86 to 101 s each on 8 vCPUs (AMD EPYC).", "search for the step's paths with the learned potential PET-MAD and D3(BJ) (182 atoms): 12,374 s on 16 vCPUs (AMD EPYC).", "r²SCAN+rVV10 relaxation, with the learned potential PET-MAD choosing the steps, 17 runs (160 to 182 atoms): 44 to 935 s each on 16 vCPUs (AMD EPYC, AMD EPYC 9755, Intel Xeon, Intel Xeon 6975P-C).", "r²SCAN+rVV10 single point, with a search for lower electronic states, 24 runs (160 to 182 atoms): 111 to 467 s each on 16 vCPUs (AMD EPYC, AMD EPYC 9755, Intel Xeon, Intel Xeon 6975P-C).", "r²SCAN+rVV10 relaxation of a molecule in the DFT code, with the learned potential PET-MAD choosing the steps, 3 runs (16 to 22 atoms): 40 to 105 s each on 8 vCPUs (AMD EPYC, AMD EPYC 9755, Intel Xeon).", "r²SCAN+rVV10 single point of a molecule in the DFT code, with a search for lower electronic states, 5 runs (16 to 22 atoms): 48 to 114 s each on 8 vCPUs (AMD EPYC, AMD EPYC 9755, Intel Xeon).", "r²SCAN+rVV10 search for saddles and their ends in the DFT code, with the learned potential PET-MAD choosing the steps, 2 runs (182 atoms): 2,035 to 18,989 s each on 16 vCPUs (AMD EPYC 9755, Intel Xeon 6975P-C).", "rev-vdW-DF2 single point of a molecule in the DFT code, with a search for lower electronic states, 4 runs (16 to 22 atoms): 55 to 99 s each on 8 vCPUs (AMD EPYC, Intel Xeon).", "RPBE single point of a molecule in the DFT code, with a search for lower electronic states, 4 runs (16 to 22 atoms): 22 to 29 s each on 8 vCPUs (AMD EPYC, Intel Xeon).", "HSE06-D3(BJ) single point of a molecule in the DFT code, with a search for lower electronic states (22 atoms): 39 s on 16 vCPUs (AMD EPYC).", "ωB97M-V single point of a molecule in the DFT code, with a search for lower electronic states (22 atoms): 91 s on 16 vCPUs (AMD EPYC).", "HSE06-D3(BJ) single point of a molecule in the DFT code, with a search for lower electronic states (16 atoms): 125 s on 8 vCPUs (Intel Xeon).", "ωB97M-V single point of a molecule in the DFT code, with a search for lower electronic states (16 atoms): 188 s on 8 vCPUs (Intel Xeon).", "rev-vdW-DF2 single point, with a search for lower electronic states, 3 runs (160 to 166 atoms): 52 to 163 s each on 16 vCPUs (AMD EPYC, Intel Xeon).", "RPBE single point, with a search for lower electronic states, 3 runs (160 to 166 atoms): 42 to 202 s each on 16 vCPUs (AMD EPYC, Intel Xeon).", "HSE06-D3(BJ) single point, with a search for lower electronic states, 2 runs (160 atoms): 20 to 23 s each on one H200.", "ωB97M-V single point, with a search for lower electronic states, 2 runs (160 atoms): 55 to 59 s each on one H200.", "rev-vdW-DF2 single points on 5 structures in the DFT code, with a search for lower electronic states (182 atoms): 930 s on 16 vCPUs (AMD EPYC 9755).", "RPBE single points on 5 structures in the DFT code, with a search for lower electronic states (182 atoms): 633 s on 16 vCPUs (AMD EPYC 9755).", "HSE06-D3(BJ) single points on 5 structures in the DFT code, with a search for lower electronic states (182 atoms): 128 s on one H100.", "ωB97M-V single points on 5 structures in the DFT code, with a search for lower electronic states (182 atoms): 356 s on one H100.", "r²SCAN+rVV10 force constants by finite differences in the DFT code, 11 runs (160 to 182 atoms): 465 to 3,237 s each on 16 vCPUs (AMD EPYC, AMD EPYC 9755, Intel Xeon 6975P-C).", "r²SCAN+rVV10 force constants by finite differences in the DFT code, 2 runs (16 to 22 atoms): 202 to 452 s each on 8 vCPUs (Intel Xeon).", "search for bound states with the learned potential PET-MAD and D3(BJ), 2 runs (182 atoms): 561 to 841 s each on 16 vCPUs (AMD EPYC, Intel Xeon).", "rev-vdW-DF2 single points on 4 structures in the DFT code, with a search for lower electronic states (182 atoms): 792 s on 16 vCPUs (AMD EPYC 9755).", "RPBE single points on 4 structures in the DFT code, with a search for lower electronic states (182 atoms): 567 s on 16 vCPUs (AMD EPYC 9755).", "HSE06-D3(BJ) single points on 4 structures in the DFT code, with a search for lower electronic states (182 atoms): 170 s on one H100.", "ωB97M-V single points on 4 structures in the DFT code, with a search for lower electronic states (182 atoms): 277 s on one H100.", "search for low forms with the learned potential PET-MAD and D3(BJ) (166 atoms): 2,741 s on 16 vCPUs (AMD EPYC).", "HSE06-D3(BJ) single point, with a search for lower electronic states (166 atoms): 979 s on 16 vCPUs (AMD EPYC).", "a run of the DFT code that needed more memory (166 atoms): 2,510 s on 16 vCPUs (Intel Xeon).", "ωB97M-V single point, with a search for lower electronic states (166 atoms): 3,983 s on 32 vCPUs (AMD EPYC 9755).", "r²SCAN+rVV10 relaxation of a molecule in the DFT code, with the learned potential OrbMol-v2 choosing the steps, 2 runs (16 to 22 atoms): 45 to 56 s each on 16 vCPUs (AMD EPYC).", "HSE06-D3(BJ) single point of a molecule in the DFT code, with a search for lower electronic states, 2 runs (16 to 22 atoms): 11 to 19 s each on one H200.", "ωB97M-V single point of a molecule in the DFT code, with a search for lower electronic states, 2 runs (16 to 22 atoms): 24 to 29 s each on one H200."]}